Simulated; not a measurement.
{"formula": "SrNbSi2O7", "space_group": "C2", "property": "band gap and magnetic moments under pressure", "method": {"name": "r²SCAN, from cells of slightly less and more volume with the shape and atoms relaxed, at 0 K", "program": "dft", "known_error": "In our tests of r²SCAN on nine mostly stiff crystals without moments, the gap's dE/d ln V was on average 1.0 eV from the measured one and its dE/dP 7 meV per GPa, though a soft crystal's error per GPa can be many times that, and those tests say nothing of a magnet's slopes."}, "notes": ["The remaining notes are on the crystal's structure and ground state.", "r²SCAN can choose the wrong magnetic order, or give one to a crystal that really has none."], "caution": "Some of these results are doubtful; see the notes after them.", "values": {"gap_slope_with_pressure_meV_per_GPa": 2.8, "gap_slope_with_log_volume_eV": -0.39, "least_direct_gap_slope_with_log_volume_eV": 0.44, "log_moment_slope_with_log_volume": 0.07, "hydrostatic_bulk_modulus_GPa": 139}, "structure": {"cell": {"a": 6.96, "b": 8.612, "c": 4.672, "beta": 98.6}, "sites": [["Sr", "2a", 0, 0, 0], ["Nb", "2a", 0, 0.6016, 0], ["Si", "4c", 0.2109, 0.2758, 0.4279], ["O", "2b", 0, 0.2056, 0.5], ["O", "4c", 0.1387, 0.7821, 0.2772], ["O", "4c", 0.1763, 0.4358, 0.2456], ["O", "4c", 0.2134, 0.6403, 0.7779]], "relaxed_in": "r²SCAN", "starting_structure": "a calculated one from the Alexandria database"}, "ground_state": {"method": "r²SCAN", "program": "dft", "energy_above_hull_meV_per_atom": 65, "band_gap_eV": 0.89, "magnetic_order": "ferromagnetic", "kind_of_order_is_decided_in_this_method": false}, "notes_on_the_results": {"notes": ["With 2% less and more volume (steps of 0.02 in ln V), and the shape and atoms relaxed, in the same magnetic order, the pressure changes by +2.83 and −2.74 GPa, which is a bulk modulus of 139 GPa. Each 1% of volume changes a by 0.19%, b by 0.54% and c by 0.31%, and the angles too.", "The r²SCAN gap changes by +9 meV when squeezed and by −7 meV when stretched, so dE/d ln V is −0.39 eV and dE/dP is 2.8 meV per GPa.", "The least direct gap changes by −9 meV when squeezed and by +9 meV when stretched, so its dE/d ln V is 0.44 eV and its dE/dP is −3.1 meV per GPa.", "The integral of the spin density's size, which is 0.10 μB per atom, changes by −0.12% when squeezed and by +0.16% when stretched, so d ln m/d ln V is 0.07. The net moment doesn't change.", "A slope of under 1 eV in the volume is within the method's error, so even its sign is unsure.", "The remaining notes are on the crystal's structure and ground state.", "The magnetic order is undecided, since the lowest states are too close to rank with confidence.", "The gap depends on the order: in r²SCAN and on the same k-points, another state, with opposed spins and no net moment, has a gap that is 0.08 eV wider.", "Without a U, the gap in r²SCAN of a compound with moments on an open d shell can be several times too narrow."]}, "run_times": {"this_property": ["r²SCAN relaxation in a fixed cell, 7 runs (11 atoms, 288 k-points, spin-polarised): from 13 s (1 step) to 1.7 min (5 steps) on 16 vCPUs, summing to 4.5 min.", "r²SCAN single point with band energies, 3 runs (11 atoms, 288 k-points, spin-polarised): from 19 s (bands at 73 k-points) to 22 s (bands at 75 k-points) on 16 vCPUs, summing to 62 s.", "Together these used 89 vCPU-minutes."]}}